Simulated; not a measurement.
{"formula": "La3Fe7Ga2", "space_group": "R-3m", "property": "electric field gradients and quadrupole couplings", "method": {"name": "r²SCAN", "program": "dft", "known_error": "In our tests on 74 crystals, none a known magnet or with a U, 83 quadrupole couplings lay typically 10% from the measured ones, but small ones can be far off, and in four salts with nearly degenerate d orbitals Fe's Mössbauer splittings were mostly 1.6 to 3 times too large."}, "notes": ["The gradients are for atoms at rest. Vzz is the tensor's principal value of largest size. A coupling is the size of eQVzz/h, for the isotope's tabulated quadrupole moment Q (Stone, IAEA, INDC(NDS)-0833, 2021). A site's number counts its element's sites in the structure's order.", "The gradients are those of the magnetic state, whose order, uneven filling of the orbitals or slight distortion can give a site a gradient or an asymmetry that the structure's symmetry forbids. Where it makes a site's atoms differ, the largest is given. An NQR line leaves out the hyperfine field of that order, which would split it.", "The remaining notes are on the crystal's structure and ground state.", "r²SCAN puts the magnetic metals Cr, Fe and Co too low in energy beside many of their compounds, so one that has been made can seem unstable, most of all where that element is among its competing phases.", "r²SCAN can give a metal moments that are too large, or that the real one lacks, and can choose the wrong order."], "caution": "The crystal's structure or ground state is in some doubt; see the notes after the results.", "structure": {"cell": {"a": 5.356, "c": 25.332}, "sites": [["La", "3a", 0, 0, 0], ["La", "6c", 0, 0, 0.1408], ["Fe", "3b", 0, 0, 0.5], ["Fe", "18h", 0.1565, 0.8435, 0.4142], ["Ga", "6c", 0, 0, 0.3291]], "relaxed_in": "r²SCAN", "starting_structure": "a guess, made by putting other elements into a structure that a learned potential had relaxed, and scaling its cell"}, "values": {"sites": {"La1": {"Vzz_1e21_V_per_m2": 12.3, "asymmetry": 0.0, "isotope": "139La", "quadrupole_coupling_size_MHz": 61.1, "highest_NQR_line_MHz": 13.1}, "La2": {"Vzz_1e21_V_per_m2": -10.7, "asymmetry": 0.0, "isotope": "139La", "quadrupole_coupling_size_MHz": 53.3, "highest_NQR_line_MHz": 11.4}, "Fe1": {"Vzz_1e21_V_per_m2": -9.06, "asymmetry": 0.0}, "Fe2": {"Vzz_1e21_V_per_m2": -5.6, "asymmetry": 0.35}, "Ga": {"Vzz_1e21_V_per_m2": -6.31, "asymmetry": 0.0, "Vzz_axis": "along c", "isotope": "69Ga", "quadrupole_coupling_size_MHz": 26.1, "highest_NQR_line_MHz": 13.0}}}, "ground_state": {"method": "r²SCAN", "program": "dft", "energy_above_hull_meV_per_atom": 236, "magnetic_order": "antiferromagnetic"}, "notes_on_the_results": {"notes": ["By Löwdin's projections, Ga's p orbital along the axis of Vzz holds 1.02 electrons, and the two across it 0.80 each on average. These counts move charge from anions to cations, so they compare only between sites with like neighbours, and to about 0.03 electron. In our tests such counts followed large changes of a gradient, but not always those of about 10%.", "At La1, La2, Fe1 and Fe2, a coarser mesh of k-points may change the gradient by up to a quarter, or by 0.04 × 10²¹ V/m² where it is small.", "The remaining notes are on the crystal's structure and ground state.", "The crystal's relaxation moved far from the starting structure."]}, "run_times": {"this_property": ["r²SCAN single point with electric field gradients, 2 runs (24 atoms, spin-polarised): 46 s (256 k-points) and 81 s (432 k-points) on 16 vCPUs.", "r²SCAN single point (24 atoms, 256 k-points, spin-polarised): 56 s on 16 vCPUs (AMD EPYC).", "Together these used 49 vCPU-minutes."]}}